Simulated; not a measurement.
{"formula": "Au2Bi", "space_group": "I4/mmm", "property": "Bader charges", "method": {"name": "r²SCAN, with Bader's analysis of the density", "program": "our DFT code", "known_error": "In our tests on over 100 crystals, our DFT code's and VASP's mean charges of an element differed by 0.01 e in the median, and by about 0.3 e at most, in perchlorates, where our DFT code's match a calculation with all the electrons."}, "notes": ["A Bader charge is not an oxidation state: in a salt it's usually smaller, and in an alloy it also counts how the atoms share the space.", "Our own script averages the atoms' charges, and gives any maximum of the density on a bond between two like atoms of a non-metal or metalloid to those atoms.", "Electrons between the atoms, as in an electride, count as an atom's unless the density has a maximum there.", "The values leave out spin–orbit coupling."], "caution": "The crystal's structure or ground state is in some doubt; see the notes after the results.", "values": {"mean_charges_e": {"Au": -0.32, "Bi": 0.63}, "mean_basin_volumes_Å3": {"Au": 21.1, "Bi": 22.7}}, "structure": {"cell": {"a": 3.607, "c": 9.982}, "sites": [["Au", "4e", 0, 0, 0.3162], ["Bi", "2a", 0, 0, 0]], "relaxed_in": "r²SCAN", "starting_structure": "a calculated one from the Alexandria database"}, "ground_state": {"method": "r²SCAN", "program": "our DFT code", "energy_above_hull_meV_per_atom": 123, "magnetic_order": "none"}, "notes_on_the_results": {"notes": ["The remaining notes are on the crystal's structure and ground state.", "Another structure of this formula, a measured one (COD 9013900) in space group Fd-3m, lies 96 meV per atom below the crystal."]}, "run_times": {"this_property": ["Our DFT code, r²SCAN single point with Bader charges (3 atoms, 3,888 k-points): 27 s on 4 vCPUs (Intel Xeon)."]}}